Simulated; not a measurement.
{"formula": "ZrTi4Ir5", "space_group": "P4/mmm", "property": "electric field gradients and quadrupole couplings", "method": {"name": "r²SCAN", "program": "dft", "known_error": "These runs use's own PAW data, which differ from the ground state's."}, "notes": ["The gradients are for atoms at rest. Vzz is the tensor's principal value of largest size. A coupling is the size of eQVzz/h, for the isotope's tabulated quadrupole moment Q (Stone, IAEA, INDC(NDS)-0833, 2021). A site's number counts its element's sites in the structure's order.", "Spin–orbit coupling is left out, which can move the gradients at and beside Ir. In our tests it moved some heavy elements' by next to nothing, and Bi's in Bi₂Se₃ by over half."], "caution": "Some of these results are doubtful; see the notes after them.", "values": {"sites": {"Zr": {"Vzz_1e21_V_per_m2": -7.01, "asymmetry": 0.0, "isotope": "91Zr", "quadrupole_coupling_size_MHz": 29.8, "highest_NQR_line_MHz": 8.94}, "Ti1": {"Vzz_1e21_V_per_m2": 0.88, "asymmetry": 0.0, "isotope": "49Ti", "quadrupole_coupling_size_MHz": 5.23, "highest_NQR_line_MHz": 1.12}, "Ti2": {"Vzz_1e21_V_per_m2": -0.31, "asymmetry": 0.0, "isotope": "49Ti", "quadrupole_coupling_size_MHz": 1.87, "highest_NQR_line_MHz": 0.4}, "Ir1": {"Vzz_1e21_V_per_m2": 7.78, "asymmetry": 0.0, "Vzz_axis": "along c", "isotope": "191Ir", "quadrupole_coupling_size_MHz": 154, "highest_NQR_line_MHz": 76.8}, "Ir2": {"Vzz_1e21_V_per_m2": -0.72, "asymmetry": 0.0, "Vzz_axis": "along c", "isotope": "191Ir", "quadrupole_coupling_size_MHz": 14.2, "highest_NQR_line_MHz": 7.08}, "Ir3": {"Vzz_1e21_V_per_m2": -0.52, "asymmetry": 0.0, "Vzz_axis": "along c", "isotope": "191Ir", "quadrupole_coupling_size_MHz": 10.2, "highest_NQR_line_MHz": 5.08}}}, "structure": {"cell": {"a": 2.964, "c": 17.523}, "sites": [["Zr", "1a", 0, 0, 0], ["Ti", "2g", 0, 0, 0.2064], ["Ti", "2g", 0, 0, 0.4017], ["Ir", "1d", 0.5, 0.5, 0.5], ["Ir", "2h", 0.5, 0.5, 0.1175], ["Ir", "2h", 0.5, 0.5, 0.3012]], "relaxed_in": "r²SCAN", "starting_structure": "a calculated one from the Alexandria database"}, "ground_state": {"method": "r²SCAN", "program": "dft", "energy_above_hull_meV_per_atom": 38, "magnetic_order": "none"}, "notes_on_the_results": {"notes": ["At Ir2, a coarser mesh of k-points changes the gradient by 8%.", "At Ir3, a coarser mesh of k-points changes the gradient by 11%.", "By Löwdin's projections in the DFT code, Ir1's d orbitals hold 8.01 electrons, and dxy + dx²−y² − (dxz + dyz)/2 − dz² is −0.12, with z along the axis of Vzz; Ir2's d orbitals hold 7.98 electrons, and dxy + dx²−y² − (dxz + dyz)/2 − dz² is −0.09, with z along the axis of Vzz; Ir3's d orbitals hold 7.99 electrons, and dxy + dx²−y² − (dxz + dyz)/2 − dz² is −0.08, with z along the axis of Vzz. These counts move charge from anions to cations, so they compare only between sites with like neighbours, and to about 0.03 electron. A positive imbalance makes Vzz more positive, but uneven p orbitals, which aren't counted, often outweigh it.", "The gradient at Ir1, Ir2 and Ir3 is less sure than the known error says.", "At Zr, Ti1 and Ti2, a coarser mesh of k-points may change the gradient by up to a quarter, or by 0.04 × 10²¹ V/m² where it is small."]}, "run_times": {"this_property": ["r²SCAN single point with electric field gradients (10 atoms, 2,646 k-points): 3.4 min on 4 vCPUs (Intel Xeon).", "r²SCAN single point with electric field gradients on a coarser k-mesh as a check (10 atoms, 1,350 k-points): 1.8 min on 4 vCPUs (Intel Xeon).", "r²SCAN single point (10 atoms, 576 k-points): 29 s on 4 vCPUs (AMD EPYC).", "Together these used 23 vCPU-minutes."]}}